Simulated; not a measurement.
{"defect": "As in place of Ga (an antisite)", "place": "2.2 Å into the GaAs from interface 1, the (001) interface of GaAs under Al₀.₂₅Ga₀.₇₅As", "stack": "Al₀.₂₅Ga₀.₇₅As on GaAs(001)", "series": ["As on the Ga site of GaAs in a stack of Al₀.₂₅Ga₀.₇₅As on GaAs(001), by its depth at interface 1, the (001) interface of GaAs under Al₀.₂₅Ga₀.₇₅As"], "model": "The clean cell has 192 atoms and is 11.3 × 11.3 Å in the plane. It repeats 18 Å of GaAs and 16 Å of Al₀.₂₅Ga₀.₇₅As, with no vacuum. The cell is a coherent (001) superlattice of 18 Å of GaAs and 16 Å of Al₀.₂₅Ga₀.₇₅As, with GaAs's r²SCAN lattice constant in the plane (a = 5.668 Å). An alloy is ordered, so that each site's four neighbours have their sublattice's mean composition, and its band edges differ somewhat from a random one's. The alloy's cation planes are in turn pure Ga and half Al, so its nearest Al lies 3.5 Å from interface 1 and 0.7 Å from interface 2. It was built from the ideal lattices, and r²SCAN relaxed its atoms and its period.", "method": "Plane-wave PAW DFT in our DFT code, with waves that fade out about a cutoff of 510 eV and end at 561, the one k-point (¼, ¼, ¼) and 0.01 eV of Gaussian smearing. The meta-GGA r²SCAN and the screened hybrid HSE06 each relaxed all the atoms, at a fixed lattice. The learned potential PET-MAD, which knows no charge, relaxed 46 starts near this site and proposed 16 forms. Rough neutral single points, and then the relaxed states' orbitals, suggested which charges could be stable with the Fermi level between about -0.3 and 1.5 eV on HSE06's scale below. No charge past ±4 was tried, nor past ±2 in a cell that differs from the clean one only by an O atom or an added H. r²SCAN relaxed the likeliest forms, and some that were built by rule, with the charge +2, +1, 0, −1 or −2. In each charge that it held, it also relaxed any new form among the lowest two that another learned potential found from those forms and 32 or more distortions. That search had two rounds, whose starts and forms are counted together, repeats included. The second had more and other distortions, and handed up to twice as many forms to r²SCAN. HSE06 relaxed the lowest of them and further starts, with the charge +2, +1, 0, −1 or −2. Each charge's lowest state was then solved again, in every functional, with a free spin and a search for lower electronic states. A charge counts only if it stays at the defect. Its periodic images are removed by this study's own solution of Komsa and Pasquarello's model, with a Gaussian charge and a fitted dipole between layers of calculated permittivity, lined up at the far atoms. As a check, HSE06 relaxed each state again in a cell of twice the area, without that search. A layer's band edges are calculated apart, in the same functional on a k-mesh, and lined up by the potential at its inner atoms. They are the bulk material's, and lack a thin layer's confinement, though a monolayer's are those of the lone sheet. A crystal's have r²SCAN's shift from spin–orbit coupling, which nothing else has, and a glass's lie in the tails of its bands. No energy has vibrations or temperature.", "known_errors": "Against 10 measured levels of dangling bonds at Si and SiC under SiO₂, HSE06 was 0.58 eV off on average (28% of the gap). That failed our check, as it did no better between like cases than predicting no change. On Si its +1/0 levels were on average 0.31 eV too low (28%), and its 0/−1 levels 0.13 eV too high (12%). On SiC those of a C adatom over a second-layer C, which may not be the measured centre, were 2.01 eV too high (62%). Against 46 measured levels of main-group defects in bulk crystals, placed in the middle of such stacks' channels, HSE06 gave a value for 43, and was 0.13 eV off on average (7% of the gap). That missed our marks, but beat predicting no change between like cases. Against 24 measured levels of transition metals placed likewise, HSE06 was 0.18 eV off on average (13% of the gap). That passed our check. Against 7 measured valence offsets of heterojunctions, HSE06 was 0.12 eV off on average (23% of their size). That missed our marks, but beat predicting no change between like cases. HSE06's isotropic hyperfine couplings were a median of 22% from 9 measured ones. That missed our marks, but beat predicting no change between like cases. A 4×4 k-mesh moved r²SCAN's formation energies of seven defects by up to 0.03 eV (about 1%) in a stack on Si that is 12 Å wide, and a Si vacancy's by 0.18 eV (about 5%) in one of 11 Å. The search for forms had one round unless the method says two, and it can miss a lower one, above all in a glass. After one round, a harder search put some charge over 0.1 eV lower in r²SCAN in 18 of 70 random defects, by 0.55 eV on average (19% of those formation energies) and up to 1.3. After two, a third round did so in 8 of 50 others, by 0.47 eV on average (23% of those formation energies) and up to 1.0. A state with fewer than two unpaired electrons had our DFT code's light search for lower electronic states, and its standard one lowered none of 180 such states. In 139 defects, VASP's r²SCAN levels on the same structures differed by 0.02 eV on average (0.8% of the first layer's HSE06 gap).", "notes": ["At a level outside the gap of GaAs, one of the two charges would in time give its carrier to those bands. It stays at the defect here, since this thin cell's gap is wider or its own atoms hold it."], "conventions": "Edges, levels and orbitals count from each functional's own valence edge of GaAs, where that layer comes nearest to the defect. A formation energy has the Fermi level there, and exchanges atoms with grey As and α-Ga. A solid element has its r²SCAN structure, with rVV10 for As, a dense k-mesh, and no spin unless it's Cr, Mn, Fe, Co or Ni. A hybrid's energy for a metal is a doubtful zero, as the program often warned there of an unstable state, and its search lowered Co and Ni by 0.1 to 0.3 eV an atom. Atoms keep their numbers in the clean stack. The near atoms' places count from the defect's centre, with z across the layers. Each is at its periodic image nearest that, so a bond may cross the cell's edge. An IAO charge is an atom's charge in our DFT code's intrinsic atomic orbitals. A distortion includes any shift of whole layers against each other, which so small a cell can exaggerate.", "the_site_in_the_clean_stack_in_HSE06": {"atoms": [{"atom": "Ga93", "bonds_angstrom": ["As 2.455", "As 2.455", "As 2.455", "As 2.455"], "bond_angles_degrees": [109.4, 109.5, 109.5, 109.5, 109.5, 109.6], "iao_charge": 0.08}]}, "band_edges_eV": {"HSE06": {"GaAs": {"valence": 0.0, "conduction": 1.25}, "Al₀.₂₅Ga₀.₇₅As": {"valence": -0.14, "conduction": 1.43}}, "HISS": {"GaAs": {"valence": 0.0, "conduction": 1.62}, "Al₀.₂₅Ga₀.₇₅As": {"valence": -0.15, "conduction": 1.8}}, "TASK": {"GaAs": {"valence": 0.0, "conduction": 1.56}, "Al₀.₂₅Ga₀.₇₅As": {"valence": -0.16, "conduction": 1.76}}, "r²SCAN": {"GaAs": {"valence": 0.0, "conduction": 0.85}, "Al₀.₂₅Ga₀.₇₅As": {"valence": -0.14, "conduction": 1.06}}, "G₀W₀ from HSE06, in the bulk crystal, on HSE06's scale, with no like correction to the defect's levels": {"known_error": "G₀W₀'s edges aren't shown to be better than the hybrids'. It has no vertex terms or vibrations, its gap of Si is 1.41 eV, or 26% over the 1.12 measured at room temperature, and a start from r²SCAN made seven crystals' gaps 6 to 15% narrower.", "GaAs": {"valence": -0.58, "conduction": 0.91}, "Al₀.₂₅Ga₀.₇₅As": {"valence": -0.73, "conduction": 1.11}}}, "lowest held charges as the Fermi level rises through the gap of GaAs": {"HSE06": ["+2", "+1", "0"], "HISS": ["+2", "+1", "0"], "TASK": ["+2", "+1", "0"], "r²SCAN": ["+2", "+1", "0"]}, "charge_transition_levels": [{"charges": "+2/+1", "eV": {"HSE06": 0.35, "HISS": 0.53, "TASK": 0.28, "r²SCAN": 0.09}, "against GaAs": {"in the gap": ["HSE06", "HISS", "TASK", "r²SCAN"]}, "in_HSE06": {"both_charges_can_be_the_lowest": true, "mass_weighted_distortion_angstrom_root_u": 1.9, "from the edges of GaAs, eV": {"over_valence": 0.35, "under_conduction": 0.9}, "from the edges of Al₀.₂₅Ga₀.₇₅As, eV": {"over_valence": 0.49, "under_conduction": 1.08}, "at the fixed atoms of charge +2": {"vertical_level_eV": 0.52, "relaxation_energy_eV": 0.17}, "at the fixed atoms of charge +1": {"vertical_level_eV": 0.19, "relaxation_energy_eV": 0.16}, "eV in a cell of twice the area": 0.38}}, {"charges": "+1/0", "eV": {"HSE06": 0.71, "HISS": 0.92, "TASK": 0.69, "r²SCAN": 0.47}, "against GaAs": {"in the gap": ["HSE06", "HISS", "TASK", "r²SCAN"]}, "in_HSE06": {"both_charges_can_be_the_lowest": true, "mass_weighted_distortion_angstrom_root_u": 1.6, "from the edges of GaAs, eV": {"over_valence": 0.71, "under_conduction": 0.54}, "from the edges of Al₀.₂₅Ga₀.₇₅As, eV": {"over_valence": 0.85, "under_conduction": 0.72}, "at the fixed atoms of charge +1": {"vertical_level_eV": 0.83, "relaxation_energy_eV": 0.12}, "at the fixed atoms of charge 0": {"vertical_level_eV": 0.59, "relaxation_energy_eV": 0.12}, "eV in a cell of twice the area": 0.75}}, {"charges": "0/−1", "eV": {"HSE06": 1.62, "HISS": 1.86, "TASK": 1.59, "r²SCAN": 1.39}, "against GaAs": {"over the conduction edge": ["HSE06", "HISS", "TASK", "r²SCAN"]}, "in_HSE06": {"both_charges_can_be_the_lowest": true, "mass_weighted_distortion_angstrom_root_u": 9.9, "note": "The two charges differ in their bonds, so the distortion and any relaxation energy include that rebonding, which may have a barrier.", "from the edges of GaAs, eV": {"over_valence": 1.62, "under_conduction": -0.37}, "from the edges of Al₀.₂₅Ga₀.₇₅As, eV": {"over_valence": 1.76, "under_conduction": -0.19}, "at the fixed atoms of charge −1": {"vertical_level_eV": 1.11, "relaxation_energy_eV": 0.51}, "eV in a cell of twice the area": 1.66}}], "U = E(q+1) + E(q−1) − 2E(q), in eV, by q": {"+1": {"HSE06": 0.36, "HISS": 0.39, "TASK": 0.41, "r²SCAN": 0.38}, "0": {"HSE06": 0.91, "HISS": 0.94, "TASK": 0.91, "r²SCAN": 0.92}, "−1": {"r²SCAN": -0.07}}, "charge_states": [{"charge": "+2", "formation_energy_eV": {"HSE06": 1.49, "HISS": 1.35, "r²SCAN": 1.89}, "in_HSE06": {"net_spin_moment_mu_B": 0, "atoms": [{"atom": "As193", "bonds_angstrom": {"As85": 2.473, "As81": 2.474, "As101": 2.474, "As97": 2.474}, "bond_angles_degrees": [108.6, 109.5, 109.5, 109.6, 109.6, 109.9], "iao_charge": 0.3}], "new_bonds_angstrom": {"As81–As193": 2.47, "As85–As193": 2.47, "As97–As193": 2.47, "As101–As193": 2.47}, "largest_move_of_a_host_atom_angstrom": {"within 5 Å": 0.07, "beyond": 0.05}, "localised_orbitals": [{"eV": 0.49, "spin": "both", "filling": 0.0, "share_on_the_near_atoms": 0.72, "largest_shares": {"As81": 0.13, "As85": 0.13, "As193": 0.12, "As97": 0.1}}], "included_correction_for_periodic_images_eV": 0.11, "near_atoms_angstrom": {"As193": [0.0, 0.0, 0.04], "As85": [1.42, -1.42, -1.4], "As81": [-1.42, 1.42, -1.4], "As101": [1.43, 1.43, 1.46], "As97": [-1.44, -1.43, 1.47], "Ga75": [2.85, 0.06, -2.84], "Ga77": [-0.06, -2.85, -2.83], "Ga78": [0.06, 2.86, -2.84], "Ga73": [-2.86, -0.06, -2.84], "Ga91": [2.85, -2.85, 0.08], "Ga90": [-2.86, 2.85, 0.08], "Ga92": [2.86, 2.86, -0.02], "Ga89": [-2.86, -2.86, -0.02], "Ga107": [2.85, -0.05, 2.91], "Ga109": [0.05, -2.85, 2.91], "Ga110": [-0.06, 2.86, 2.91], "Ga105": [-2.86, 0.06, 2.91]}}, "change of HSE06's formation energy in a cell of twice the area, eV": 0.0}, {"charge": "+1", "formation_energy_eV": {"HSE06": 1.84, "HISS": 1.88, "r²SCAN": 1.98}, "in_HSE06": {"net_spin_moment_mu_B": 1, "atoms": [{"atom": "As193", "bonds_angstrom": {"As97": 2.522, "As101": 2.522, "As81": 2.556, "As85": 2.556}, "bond_angles_degrees": [108.3, 109.4, 109.4, 109.5, 109.5, 110.8], "iao_charge": 0.22}], "new_bonds_angstrom": {"As81–As193": 2.56, "As85–As193": 2.56, "As97–As193": 2.52, "As101–As193": 2.52}, "largest_move_of_a_host_atom_angstrom": {"within 5 Å": 0.11, "beyond": 0.03}, "hirshfeld_spins": {"As81": 0.17, "As85": 0.17, "As101": 0.11, "As97": 0.11}, "hyperfine_couplings_MHz": [{"atom": "As193", "isotope": "As-75", "isotropic": 2766.3, "principal_values": [2751.0, 2772.8, 2775.0]}, {"atom": "As85", "isotope": "As-75", "isotropic": 247.7, "principal_values": [183.5, 185.4, 374.1]}, {"atom": "As81", "isotope": "As-75", "isotropic": 247.3, "principal_values": [183.2, 185.1, 373.7]}, {"atom": "As101", "isotope": "As-75", "isotropic": 82.9, "principal_values": [40.1, 41.1, 167.6]}], "localised_orbitals": [{"eV": 0.22, "spin": "up", "filling": 1.0, "share_on_the_near_atoms": 0.73, "largest_shares": {"As81": 0.15, "As85": 0.15, "As193": 0.12, "As101": 0.1}}, {"eV": 0.81, "spin": "down", "filling": 0.0, "share_on_the_near_atoms": 0.71, "largest_shares": {"As81": 0.14, "As85": 0.14, "As193": 0.11, "As101": 0.1}}], "included_correction_for_periodic_images_eV": 0.02, "near_atoms_angstrom": {"As193": [0.0, 0.0, 0.03], "As101": [1.44, 1.44, 1.5], "As97": [-1.45, -1.45, 1.5], "As81": [-1.49, 1.49, -1.43], "As85": [1.49, -1.49, -1.43], "Ga78": [0.02, 2.86, -2.83], "Ga75": [2.86, 0.02, -2.83], "Ga73": [-2.86, -0.02, -2.83], "Ga77": [-0.02, -2.86, -2.83], "Ga92": [2.85, 2.85, 0.0], "Ga89": [-2.85, -2.85, 0.0], "Ga90": [-2.87, 2.87, 0.06], "Ga91": [2.87, -2.87, 0.06], "Ga107": [2.85, -0.04, 2.9], "Ga110": [-0.04, 2.85, 2.9], "Ga109": [0.04, -2.86, 2.9], "Ga105": [-2.86, 0.04, 2.9]}}, "change of HSE06's formation energy in a cell of twice the area, eV": 0.02}, {"charge": "0", "formation_energy_eV": {"HSE06": 2.55, "HISS": 2.79, "r²SCAN": 2.44}, "in_HSE06": {"net_spin_moment_mu_B": 0, "atoms": [{"atom": "As193", "bonds_angstrom": {"As97": 2.56, "As101": 2.561, "As81": 2.612, "As85": 2.612}, "bond_angles_degrees": [106.4, 109.3, 109.3, 109.4, 109.4, 112.8], "iao_charge": 0.17}], "new_bonds_angstrom": {"As81–As193": 2.61, "As85–As193": 2.61, "As97–As193": 2.56, "As101–As193": 2.56}, "largest_move_of_a_host_atom_angstrom": {"within 5 Å": 0.18, "beyond": 0.04}, "localised_orbitals": [{"eV": 0.61, "spin": "both", "filling": 1.0, "share_on_the_near_atoms": 0.73, "largest_shares": {"As81": 0.15, "As85": 0.15, "As193": 0.11, "As101": 0.09}}], "included_correction_for_periodic_images_eV": 0.0, "near_atoms_angstrom": {"As193": [0.0, 0.0, 0.0], "As97": [-1.45, -1.45, 1.53], "As101": [1.45, 1.45, 1.54], "As81": [-1.54, 1.54, -1.44], "As85": [1.54, -1.54, -1.44], "Ga92": [2.83, 2.83, 0.03], "Ga89": [-2.83, -2.83, 0.03], "Ga78": [-0.02, 2.86, -2.82], "Ga75": [2.86, -0.02, -2.82], "Ga73": [-2.86, 0.01, -2.83], "Ga77": [0.01, -2.86, -2.83], "Ga105": [-2.85, 0.02, 2.9], "Ga109": [0.02, -2.85, 2.9], "Ga107": [2.85, -0.02, 2.9], "Ga110": [-0.02, 2.85, 2.9], "Ga90": [-2.88, 2.88, 0.04], "Ga91": [2.88, -2.88, 0.04]}}, "change of HSE06's formation energy in a cell of twice the area, eV": 0.06, "higher_forms_without_the_electronic_search": {"HSE06": [{"eV_higher": 0.27, "net_spin_moment_mu_B": 0, "new_bonds_angstrom": {"As81–As193": 2.45, "As85–As193": 2.45, "As101–As193": 2.45}}], "r²SCAN": [{"eV_higher": 0.36, "net_spin_moment_mu_B": 0, "new_bonds_angstrom": {"As81–As193": 2.46, "As85–As193": 2.46, "As101–As193": 2.46}}]}}, {"charge": "−1", "formation_energy_eV": {"HSE06": 4.17, "HISS": 4.65, "r²SCAN": 3.83}, "in_HSE06": {"net_spin_moment_mu_B": 1, "atoms": [{"atom": "As193", "bonds_angstrom": {"As101": 2.501, "As85": 2.515, "As81": 2.515}, "bond_angles_degrees": [118.3, 118.3, 121.3], "iao_charge": 0.04}], "new_bonds_angstrom": {"As81–As193": 2.52, "As85–As193": 2.52, "As101–As193": 2.5}, "largest_move_of_a_host_atom_angstrom": {"within 5 Å": 0.27, "beyond": 0.06}, "hirshfeld_spins": {"As193": 0.33, "As81": 0.1, "As85": 0.1, "As101": 0.08}, "hyperfine_couplings_MHz": [{"atom": "As193", "isotope": "As-75", "isotropic": 1104.9, "principal_values": [975.2, 979.7, 1359.9]}, {"atom": "As81", "isotope": "As-75", "isotropic": 136.7, "principal_values": [106.8, 108.2, 195.0]}, {"atom": "As85", "isotope": "As-75", "isotropic": 136.6, "principal_values": [106.8, 108.2, 194.9]}, {"atom": "As97", "isotope": "As-75", "isotropic": 138.7, "principal_values": [131.5, 131.5, 153.1]}], "localised_orbitals": [{"eV": 0.16, "spin": "up", "filling": 1.0, "share_on_the_near_atoms": 0.69, "largest_shares": {"As193": 0.21, "As97": 0.13, "As81": 0.08, "As85": 0.08}}, {"eV": 0.35, "spin": "down", "filling": 1.0, "share_on_the_near_atoms": 0.71, "largest_shares": {"As193": 0.21, "As81": 0.1, "As85": 0.1, "As97": 0.1}}, {"eV": 1.13, "spin": "up", "filling": 1.0, "share_on_the_near_atoms": 0.7, "largest_shares": {"As193": 0.24, "As81": 0.11, "As85": 0.11, "As101": 0.09}}], "included_correction_for_periodic_images_eV": 0.04, "near_atoms_angstrom": {"As193": [0.6, 0.6, -0.59], "As97": [-1.25, -1.25, 1.33], "As85": [1.54, -1.56, -1.46], "As81": [-1.56, 1.54, -1.46], "As101": [1.5, 1.5, 1.57], "Ga89": [-2.75, -2.75, 0.14], "Ga109": [-0.1, -2.78, 2.82], "Ga105": [-2.78, -0.1, 2.82], "Ga75": [2.87, -0.03, -2.81], "Ga78": [-0.03, 2.87, -2.81], "Ga77": [-0.02, -2.88, -2.8], "Ga73": [-2.88, -0.02, -2.8], "Ga92": [2.86, 2.86, 0.06], "Ga110": [-0.05, 2.84, 2.91], "Ga107": [2.84, -0.05, 2.91], "Ga90": [-2.9, 2.86, 0.08], "Ga91": [2.86, -2.9, 0.08]}}, "change of HSE06's formation energy in a cell of twice the area, eV": 0.11, "higher_forms_without_the_electronic_search": {"r²SCAN": [{"eV_higher": 0.13, "net_spin_moment_mu_B": 1, "new_bonds_angstrom": {"As85–As193": 2.54, "As97–As193": 2.5, "As101–As193": 2.5}}]}}], "to_add_to_HSE06's_formation_energies_eV": {"with Ga from GaAs that is in equilibrium with the element As": -0.93, "with As from GaAs that is in equilibrium with the element Ga": 0.93}, "HSE06's levels beyond that range, without the electronic search, eV": {"−1/−2": 1.68}, "agreement_of_the_functionals": {"formation_energies_of_one_sign": "4 of 4"}, "run_times": ["r²SCAN relaxation in our DFT code (192 atoms): 116 s on 16 vCPUs (AMD EPYC).", "search of the defect's forms with the learned potential PET-MAD, 2 runs (192 atoms): 57 to 113 s each on 16 vCPUs (AMD EPYC, Intel Xeon).", "r²SCAN single point with a search for lower states in our DFT code (192 atoms): 127 s on 32 vCPUs (AMD EPYC).", "r²SCAN rough single points on the proposed forms in our DFT code, 4 runs (192 atoms): 258 to 358 s each on 16 vCPUs (AMD EPYC 9755, Intel Xeon 6975P-C).", "r²SCAN relaxation in our DFT code, 32 runs (192 atoms): 12 to 31 s each on one H100.", "relaxations with a learned potential, and not DFT, 10 runs (192 atoms): 4 to 10 s each on one shared H100.", "r²SCAN single point with a search for lower states in our DFT code, 6 runs (192 atoms): 15 to 39 s each on one H100.", "HSE06 relaxation in our DFT code (192 atoms): 215 s on 32 vCPUs (AMD EPYC).", "HSE06 single point with a search for lower states in our DFT code, 10 runs (192 atoms): 55 to 64 s each on one H100.", "HSE06 relaxation in our DFT code, 10 runs (192 to 384 atoms): 19 to 164 s each on one H100.", "HISS single point with a search for lower states in our DFT code, 5 runs (192 atoms): 66 to 76 s each on one H100.", "TASK single point with a search for lower states in our DFT code, 4 runs (192 atoms): 15 to 21 s each on one H100.", "TASK single point with a search for lower states in our DFT code (192 atoms): 129 s on 32 vCPUs (AMD EPYC).", "HSE06 relaxation in our DFT code (384 atoms): 46 s on one H200."]}